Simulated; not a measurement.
{"material": "amorphous SiO₂/largely crystalline HfO₂ with an oxide layer of 50% W and 50% Zr", "family": "dipole layers between amorphous silica and largely crystalline hafnia", "design": {"dopant": "W", "codopant": "Zr", "share": 50}, "added_cations_1e14_per_cm2": {"W": 3.63, "Zr": 3.63}, "method": "Learned potentials made this structure. NEP89 quenched the two films, and PET-MAD relaxed them, and then, with every mass set to 25 u, melted the middle of the stack at 5000 K, held it at 3200 K for 4.5 ps, cooled it to 1400 K in 9 ps and then to 100 K, and relaxed it. r²SCAN at 500 eV (PAW, Γ point, dipole correction) then relaxed it for up to 12 steps, towards 0.12 eV/Å. Atoms tagged 0 stayed where the potentials put them, and those tagged 2 moved as one body. The undoped stacks' and crystalline oxides' values were calculated beforehand in the DFT code, with the same PAW files. A threshold shift is the vacuum step of a blank, which is the same stack with a layer of HfO₂, less this stack's.", "check_against_measurements": "This method missed its check: for six elements, differences between mean shifts were 0.32 V off, where 0.25 was allowed and predicting no change gives 0.44. That supports a large change's direction, and not its size. The other quantities are unchecked. No measured shift was compared for W. No measured shift was compared for Zr.", "limits": "There is no silicon channel, gate metal or fixed charge, and the layer was put at the interface by hand. The potentials have no explicit long-range electrostatics. PET-MAD's energies favour large dipoles more than r²SCAN's do, so it probably exaggerates differences between layers. The slab's free faces can set its gap. The melt's height is fixed by an assumed volume for each oxide, which the added thickness mostly repeats.", "note": "This is one small glass. Its step scatters from glass to glass by 0.6 to 1.2 V, depending on the layer, so only the mean of many is a prediction. A state's shares are as the DFT code divides it among the atoms, and another division would give other shares.", "zero_of_the_shifts": "The blank only adds HfO₂ to HfO₂, which should shift nothing, yet its vacuum step lies 0.26 ± 0.05 V from that of the stack with no layer, for an unknown cause. So the zero of these shifts is unsure by about that much, and those from the blank were mostly more negative than the measured ones. This layer's mean shift is negative from the blank and positive from the stack with no layer, so the calculation doesn't show which way it moves a threshold.", "threshold_shift_of_all_cells_V": {"mean": -0.053, "standard_error": 0.065, "cells": 128, "mean_from_the_stack_with_no_layer": 0.211}, "r2SCAN": {"vacuum_step_hafnia_less_silica_eV": -2.495, "slab_gap_eV": 2.236, "highest_filled_state_shares": {"O": 0.95, "Si": 0.02, "Hf": 0.03, "Zr": 0.0, "W": 0.0}, "lowest_empty_state_shares": {"O": 0.36, "Si": 0.0, "Hf": 0.07, "Zr": 0.01, "W": 0.57}, "threshold_shift_V": 0.718, "largest_force_left_eV_per_angstrom": 0.113, "dopants": {"W": {"effective_coordination_number": 4.81, "oxygen_bond_angstrom": 1.853, "share_of_its_oxygens_on_Si": 0.11, "share_of_its_oxygens_on_Hf": 0.58}, "Zr": {"effective_coordination_number": 5.98, "oxygen_bond_angstrom": 2.128, "share_of_its_oxygens_on_Si": 0.0, "share_of_its_oxygens_on_Hf": 0.79}}, "Si_O_Si_bridges": 45, "oxygens_on_one_Si": 6, "O_O_bonds": 0}, "structure_from_the_learned_potentials": {"cell_angstrom": [10.5, 10.5, 31.0], "elements": "O O Si O Si Si Si O O O O Si O O O O O O O Si O Si O Si O Si Si O O Si O Si O O O O O Si O O Si O Si Si O O Si O O O O Si Si O O O Si O Si O O O O O O O O Si O Si Si O O O O O Hf O O Hf Hf Hf O O Hf O O O O O Hf O O Hf Hf Hf Hf O O O O O Hf O Hf O O O Hf O O O O O O O Hf Hf Hf Hf Hf O Hf Hf O O O O O O Hf O O Hf O O O Hf O O Hf O O O O O Zr W O O W O O O W Zr O W O O O O Zr Zr O O O O O O O O", "tags": "1010111001001001011010101001001001000011101110100000010011100111011000101121211111112112222112121211112112212112222211111121211111112111122111111111111111111111111111111111", "positions_angstrom": [[3.386, 1.595, 10.435], [4.858, 1.587, 7.948], [5.016, 6.918, 9.793], [4.294, 5.002, 7.027], [10.136, 2.653, 12.219], [2.733, 2.307, 11.781], [1.465, 8.726, 14.061], [9.667, 4.363, 6.431], [8.791, 8.791, 8.575], [1.127, 2.182, 11.825], [9.619, 6.216, 8.095], [8.195, 3.984, 7.052], [4.315, 5.966, 10.865], [8.882, 0.385, 5.48], [7.023, 5.058, 6.696], [9.704, 3.441, 10.863], [2.601, 3.229, 6.215], [9.337, 9.591, 19.693], [7.365, 2.33, 10.717], [2.325, 1.642, 6.316], [3.055, 8.489, 13.856], [7.65, 1.052, 6.326], [6.908, 4.754, 16.05], [9.894, 7.629, 8.831], [5.475, 8.372, 12.933], [5.708, 5.776, 7.284], [1.197, 8.036, 6.555], [9.791, 6.158, 12.472], [0.794, 8.129, 8.153], [0.125, 5.529, 7.001], [5.77, 8.225, 10.37], [8.999, 10.402, 8.58], [2.305, 1.253, 7.919], [7.08, 4.515, 19.138], [0.942, 1.291, 5.573], [7.701, 0.554, 7.878], [5.988, 5.991, 8.871], [3.509, 1.893, 8.826], [7.05, 10.218, 11.654], [7.765, 7.637, 11.875], [3.267, 5.502, 12.001], [0.524, 9.231, 5.703], [6.522, 8.661, 11.743], [4.396, 7.605, 13.876], [9.996, 3.566, 13.532], [8.339, 3.732, 8.649], [0.451, 7.075, 11.801], [3.242, 3.494, 8.835], [4.696, 9.592, 7.392], [5.389, 7.23, 6.622], [7.774, 2.646, 6.273], [4.857, 0.524, 6.691], [4.173, 8.086, 7.3], [7.768, 5.116, 10.887], [3.883, 7.493, 8.793], [3.593, 0.827, 5.707], [8.226, 3.678, 10.263], [9.098, 2.946, 16.19], [8.187, 6.094, 12.144], [1.544, 5.079, 7.661], [6.196, 0.616, 5.792], [9.109, 1.371, 12.432], [3.166, 3.874, 11.978], [10.288, 7.448, 10.372], [0.556, 6.672, 5.934], [9.084, 0.406, 10.085], [1.813, 6.179, 11.72], [10.387, 0.167, 6.06], [2.803, 8.039, 6.439], [2.924, 4.26, 7.43], [8.075, 0.929, 11.251], [10.269, 0.291, 7.67], [2.513, 2.847, 22.737], [8.522, 1.064, 22.713], [6.088, 4.508, 23.696], [1.487, 10.344, 14.483], [1.813, 6.255, 24.673], [8.878, 0.339, 16.063], [6.497, 2.223, 16.97], [1.754, 6.529, 20.564], [5.657, 6.045, 19.922], [0.681, 6.874, 16.936], [10.256, 8.806, 17.258], [8.491, 8.012, 22.625], [9.498, 1.006, 24.451], [7.687, 1.122, 19.021], [7.387, 2.72, 21.014], [6.086, 1.008, 23.704], [8.284, 2.756, 24.798], [3.142, 8.007, 24.635], [6.976, 6.261, 23.078], [3.91, 2.72, 15.053], [1.386, 4.718, 17.438], [1.813, 9.752, 24.677], [4.097, 7.989, 22.795], [6.976, 2.757, 23.079], [1.505, 2.506, 20.899], [8.282, 6.25, 24.793], [7.494, 6.114, 21.102], [2.6, 6.222, 22.753], [0.474, 0.555, 21.228], [2.021, 4.46, 20.514], [9.5, 4.507, 24.438], [0.738, 7.744, 15.089], [4.401, 7.421, 17.208], [3.138, 1.004, 24.624], [0.061, 2.748, 23.735], [4.972, 9.761, 22.363], [6.976, 9.758, 23.081], [8.48, 4.408, 22.707], [4.789, 4.087, 20.083], [8.282, 9.752, 24.804], [0.06, 6.254, 23.738], [0.06, 9.752, 23.746], [6.086, 8.008, 23.705], [0.773, 4.501, 25.511], [4.073, 4.479, 22.826], [4.096, 0.995, 22.834], [7.964, 5.623, 17.607], [8.781, 4.437, 20.549], [8.644, 4.422, 14.726], [2.527, 7.411, 16.924], [9.498, 8.007, 24.447], [9.207, 7.616, 20.604], [3.14, 4.508, 24.623], [4.986, 2.74, 22.346], [2.526, 9.804, 22.816], [5.813, 8.028, 20.314], [1.966, 9.914, 19.165], [7.499, 9.342, 17.773], [5.159, 3.724, 16.169], [2.965, 0.917, 20.979], [0.773, 1.006, 25.52], [8.879, 0.96, 20.668], [10.18, 1.126, 18.227], [4.355, 2.756, 17.9], [0.82, 7.083, 18.983], [1.812, 2.753, 24.671], [0.772, 8.001, 25.518], [7.309, 10.105, 21.127], [6.255, 9.655, 19.345], [3.578, 6.27, 19.36], [10.023, 2.804, 20.738], [4.15, 5.174, 16.986], [7.539, 5.49, 13.474], [10.18, 5.881, 20.986], [6.164, 2.611, 19.22], [1.795, 9.734, 20.936], [0.579, 8.372, 21.285], [7.343, 2.727, 14.323], [9.199, 10.075, 17.797], [3.248, 0.555, 16.404], [5.025, 6.196, 22.118], [3.033, 8.236, 20.997], [7.467, 1.463, 15.592], [0.09, 3.072, 17.446], [1.285, 2.36, 15.624], [2.554, 1.369, 14.922], [9.445, 5.748, 16.171], [9.418, 4.288, 18.573], [3.128, 1.422, 13.098], [0.754, 8.454, 12.605], [3.466, 0.676, 18.412], [3.099, 4.329, 18.591], [3.948, 6.088, 13.374], [1.994, 2.373, 18.902], [8.611, 7.012, 18.849], [5.121, 0.881, 19.595], [6.122, 6.612, 18.039], [5.0, 7.532, 15.366], [6.391, 0.294, 14.971], [4.556, 9.347, 18.131]]}, "structure_after_r2SCAN": {"cell_angstrom": [10.5, 10.5, 31.0], "elements": "O O Si O Si Si Si O O O O Si O O O O O O O Si O Si O Si O Si Si O O Si O Si O O O O O Si O O Si O Si Si O O Si O O O O Si Si O O O Si O Si O O O O O O O O Si O Si Si O O O O O Hf O O Hf Hf Hf O O Hf O O O O O Hf O O Hf Hf Hf Hf O O O O O Hf O Hf O O O Hf O O O O O O O Hf Hf Hf Hf Hf O Hf Hf O O O O O O Hf O O Hf O O O Hf O O Hf O O O O O Zr W O O W O O O W Zr O W O O O O Zr Zr O O O O O O O O", "tags": "1010111001001001011010101001001001000011101110100000010011100111011000101121211111112112222112121211112112212112222211111121211111112111122111111111111111111111111111111111", "positions_angstrom": [[3.437, 1.533, 10.416], [4.858, 1.587, 7.948], [5.005, 6.892, 9.79], [4.294, 5.002, 7.027], [10.2, 2.534, 12.172], [2.788, 2.189, 11.774], [1.594, 8.513, 14.076], [9.667, 4.363, 6.431], [8.791, 8.791, 8.575], [1.185, 2.048, 11.797], [9.619, 6.216, 8.095], [8.195, 3.984, 7.052], [4.325, 5.883, 10.822], [8.882, 0.385, 5.48], [7.023, 5.058, 6.696], [9.746, 3.316, 10.823], [2.601, 3.229, 6.215], [9.537, 9.238, 19.699], [7.39, 2.258, 10.737], [2.325, 1.642, 6.316], [3.196, 8.311, 13.974], [7.65, 1.052, 6.326], [7.102, 4.506, 16.081], [9.894, 7.629, 8.831], [5.561, 8.25, 12.976], [5.708, 5.776, 7.284], [1.197, 8.036, 6.555], [9.866, 6.066, 12.436], [0.794, 8.129, 8.153], [0.125, 5.529, 7.001], [5.773, 8.168, 10.413], [8.999, 10.402, 8.58], [2.305, 1.253, 7.919], [7.274, 4.168, 19.144], [0.942, 1.291, 5.573], [7.701, 0.554, 7.878], [5.988, 5.991, 8.871], [3.509, 1.893, 8.826], [7.104, 10.124, 11.685], [7.808, 7.526, 11.881], [3.32, 5.374, 11.97], [0.524, 9.231, 5.703], [6.575, 8.564, 11.763], [4.522, 7.408, 13.892], [10.105, 3.452, 13.484], [8.339, 3.732, 8.649], [0.529, 6.962, 11.756], [3.242, 3.494, 8.835], [4.696, 9.592, 7.392], [5.389, 7.23, 6.622], [7.774, 2.646, 6.273], [4.857, 0.524, 6.691], [4.173, 8.086, 7.3], [7.812, 5.015, 10.924], [3.883, 7.493, 8.793], [3.593, 0.827, 5.707], [8.257, 3.596, 10.257], [9.32, 2.651, 16.115], [8.259, 5.994, 12.162], [1.544, 5.079, 7.661], [6.196, 0.616, 5.792], [9.152, 1.277, 12.438], [3.231, 3.746, 12.0], [10.338, 7.419, 10.365], [0.556, 6.672, 5.934], [9.112, 0.373, 10.092], [1.856, 6.018, 11.68], [10.387, 0.167, 6.06], [2.803, 8.039, 6.439], [2.924, 4.26, 7.43], [8.098, 0.855, 11.264], [10.269, 0.291, 7.67], [2.701, 2.447, 22.732], [8.723, 0.684, 22.708], [6.276, 4.121, 23.688], [1.584, 10.131, 14.485], [2.002, 5.867, 24.664], [9.096, 0.04, 16.087], [6.792, 1.964, 17.022], [1.955, 6.151, 20.531], [5.84, 5.685, 19.922], [0.873, 6.573, 16.899], [10.473, 8.496, 17.278], [8.678, 7.636, 22.628], [9.687, 0.618, 24.442], [7.88, 0.726, 19.022], [7.59, 2.344, 21.01], [6.275, 0.62, 23.695], [8.473, 2.368, 24.789], [3.331, 7.619, 24.626], [7.164, 5.873, 23.069], [4.13, 2.374, 15.065], [1.602, 4.331, 17.452], [2.002, 9.364, 24.668], [4.288, 7.605, 22.789], [7.165, 2.369, 23.07], [1.71, 2.131, 20.871], [8.471, 5.862, 24.785], [7.684, 5.734, 21.111], [2.791, 5.85, 22.748], [0.671, 0.18, 21.217], [2.256, 4.076, 20.529], [9.688, 4.119, 24.429], [0.861, 7.515, 15.086], [4.603, 7.049, 17.174], [3.327, 0.616, 24.615], [0.25, 2.36, 23.726], [5.162, 9.378, 22.368], [7.165, 9.37, 23.073], [8.678, 4.03, 22.702], [4.991, 3.7, 20.087], [8.47, 9.364, 24.795], [0.249, 5.866, 23.729], [0.249, 9.364, 23.737], [6.274, 7.62, 23.696], [0.962, 4.114, 25.502], [4.252, 4.087, 22.802], [4.287, 0.611, 22.836], [8.161, 5.299, 17.638], [8.991, 4.084, 20.539], [8.765, 4.233, 14.716], [2.742, 6.979, 16.824], [9.687, 7.619, 24.438], [9.4, 7.281, 20.62], [3.329, 4.12, 24.614], [5.179, 2.35, 22.342], [2.715, 9.411, 22.812], [6.009, 7.666, 20.348], [2.168, 9.559, 19.146], [7.708, 8.979, 17.774], [5.398, 3.373, 16.151], [3.169, 0.521, 20.976], [0.961, 0.619, 25.511], [9.087, 0.603, 20.662], [10.345, 0.817, 18.275], [4.581, 2.382, 17.863], [1.07, 6.713, 18.941], [2.001, 2.365, 24.662], [0.96, 7.613, 25.509], [7.503, 9.737, 21.124], [6.442, 9.276, 19.334], [3.781, 5.89, 19.348], [10.232, 2.452, 20.736], [4.388, 4.807, 16.989], [7.675, 5.369, 13.518], [10.382, 5.523, 20.959], [6.363, 2.247, 19.22], [2.008, 9.36, 20.917], [0.782, 7.992, 21.268], [7.424, 2.538, 14.385], [9.384, 9.75, 17.799], [3.398, 0.232, 16.363], [5.214, 5.808, 22.113], [3.242, 7.877, 20.965], [7.721, 1.234, 15.606], [0.286, 2.729, 17.426], [1.478, 2.124, 15.591], [2.713, 1.106, 14.888], [9.642, 5.451, 16.187], [9.609, 3.936, 18.557], [3.195, 1.252, 13.054], [0.918, 8.291, 12.605], [3.676, 0.304, 18.346], [3.305, 3.95, 18.565], [4.026, 5.938, 13.335], [2.22, 1.998, 18.892], [8.82, 6.675, 18.878], [5.32, 0.51, 19.565], [6.319, 6.29, 18.063], [5.198, 7.226, 15.344], [6.611, 0.063, 15.052], [4.758, 8.98, 18.099]]}, "run_times": ["melt and quench of 2 cells with the learned potential PET-MAD, 64 runs (172 atoms): 2,809 to 6,011 s each on 4 vCPUs (AMD EPYC, Intel Xeon).", "r²SCAN relaxation, 128 runs (172 atoms): 131 to 934 s each on 16 vCPUs (AMD EPYC, Intel Xeon).", "HSE06 single point, 4 runs (172 atoms): 763 to 1,164 s each on 16 vCPUs (Intel Xeon)."]}